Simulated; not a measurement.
{"formula": "Sr2ZnAl", "space_group": "Amm2", "property": "orbital make-up of the electronic states", "method": {"name": "r²SCAN, with Löwdin's projections of the states", "program": "our DFT code", "known_error": "In our tests on 61 crystals, our DFT code and VASP agreed within 0.05 eV on a centre and 1 point on a share nine times in ten, but another choice of orbitals often changes a share by 10 to 60% of itself, and typically moves a centre by 0.1 eV, or by 0.3 for an early metal's d and 0.7 for a metal's p."}, "notes": ["Our DFT code projects the states on free atoms' orbitals, made orthogonal by Löwdin's method, and our own script averages over energy, so counts and shares are approximate.", "A shell's centre is the mean energy of the middle 80% of its filled states, over all its element's atoms, and its marks are the means around their 10% and 90% points. Its count includes its share of the bonds, so a formally empty shell has one too.", "In our tests against measurement (in arXiv:1505.05245 and arXiv:2007.11150), r²SCAN put the d states of Zn and Cd 1.6 to 3.2 eV too high.", "Energies are from the Fermi level, and states are counted down to −17 eV. A shell may have gaps between its marks, so its centre is a mean and needn't be a level. Weight in a distant band can pull a mark far out, and the centre too.", "Densities of states are of both spins, and are converged to about 5%, except beside narrow peaks and in dips. Those at the Fermi level are averaged over about 0.1 eV, so beside a steep edge they take in its tail.", "The rest of the states lies in shells that aren't named, such as most elements' outer s, or in no orbital, as between the atoms. Most metals' empty p shells aren't projected on, so their neighbours' counts and shares take in part of that weight.", "The empty d shell of Sr is projected on for the shares, and not for the counts.", "The d shell of Sr is wide enough to take in part of the neighbours' states, so its weight at the Fermi level can be too high."], "caution": "The crystal's structure or ground state is in some doubt; see the notes after the results.", "structure": {"cell": {"a": 4.627, "b": 5.056, "c": 11.086}, "sites": [["Sr", "2a", 0, 0, 0], ["Sr", "2b", 0.5, 0, 0.2901], ["Zn", "2a", 0, 0, 0.692], ["Al", "2b", 0.5, 0, 0.5977]], "relaxed_in": "r²SCAN", "starting_structure": "a calculated one from the Alexandria database"}, "values": {"filled_shells": {"Zn 3d": {"electrons_per_atom": 10.0, "centre_eV": -7.28, "lower_mark_eV": -7.4, "upper_mark_eV": -7.2}, "Al 3p": {"electrons_per_atom": 3.5, "centre_eV": -1.37, "lower_mark_eV": -3.8, "upper_mark_eV": -0.3}}, "states_at_the_fermi_level_per_eV_per_atom": 0.73, "mean_states_per_eV_per_atom_in_ranges_from_the_fermi_level": {"−1.5 to 0 eV": 0.63, "−0.3 to 0 eV": 0.69, "0 to 0.3 eV": 0.7, "0 to 1.5 eV": 0.71}, "shares_at_the_fermi_level_percent": {"Sr 4d": 55, "Al 3p": 23, "the rest": 22}, "states_at_the_fermi_level_per_eV_per_atom_of_its_element": {"Sr 4d": 0.79, "Zn 3d": 0.009, "Al 3p": 0.67}}, "ground_state": {"method": "r²SCAN", "program": "our DFT code", "energy_above_hull_meV_per_atom": 32, "magnetic_order": "none"}, "notes_on_the_results": {"notes": ["Within 1.5 eV of the Fermi level the density of states, per eV and atom and averaged over about 0.1 eV, is highest (0.84) at +1.05 eV. Within 1.5 eV of the Fermi level it is lowest (0.41) at the lower end of that range.", "The remaining notes are on the crystal's structure and ground state.", "Another structure of this formula, one from Alexandria in space group R3m, lies 20 meV per atom below the crystal."]}, "run_times": {"this_property": ["Our DFT code, r²SCAN single point with density of states, 2 runs (4 atoms, 8×8×8 k-mesh, 14×14×14 k-mesh for the density of states): 12 to 18 s each on 16 vCPUs (AMD EPYC).", "Of these, the runs added for the analysis of the shells (methods run: r²SCAN) used 3.2 vCPU-minutes.", "Of these, the runs added for the analysis of the Fermi level (methods run: r²SCAN) used 4.8 vCPU-minutes.", "A calculation may also rest on runs that weren't added for it."]}}